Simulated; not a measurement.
{"material": "amorphous SiO₂/largely crystalline HfO₂ with an oxide layer of 75% P and 25% Ti", "family": "dipole layers between amorphous silica and largely crystalline hafnia", "design": {"dopant": "P", "codopant": "Ti", "share": 25}, "added_cations_1e14_per_cm2": {"P": 5.44, "Ti": 1.81}, "method": "Learned potentials made this structure. NEP89 quenched the two films, and PET-MAD relaxed them, and then, with every mass set to 25 u, melted the middle of the stack at 5000 K, held it at 3200 K for 4.5 ps, cooled it to 1400 K in 9 ps and then to 100 K, and relaxed it. r²SCAN at 500 eV (PAW, Γ point, dipole correction) then relaxed it for up to 12 steps, towards 0.12 eV/Å. Atoms tagged 0 stayed where the potentials put them, and those tagged 2 moved as one body. The undoped stacks' and crystalline oxides' values were calculated beforehand in the DFT code, with the same PAW files. A threshold shift is the vacuum step of a blank, which is the same stack with a layer of HfO₂, less this stack's. Each film's order is measured by the strongest Bragg peak of its outermost 12 cations, which is 1 in a perfect crystal. With only that many atoms, even a glass has a sizeable peak by chance. They are mostly atoms that are held during the melt, so either film can be less ordered nearer the layer. A cell counts only if a chain of bonds to oxygen joins the silica to the hafnia. By our own rule, a bond is within 1.25 times the sum of two covalent radii, or 3.1 Å for Ag, Cd, Hg, Tl, Pb, Bi and Po. This test wasn't applied to the blank's cells, or to those of the check against measurements. In trials with P alone, no chain of bonds joined the silica to the hafnia in 3 of 16 cells. The shift of such a cell is that of two separate faces with the oxide between them, and not of a bonded gate stack.", "check_against_measurements": "This method missed its check: for six elements, differences between mean shifts were 0.32 V off, where 0.25 was allowed and predicting no change gives 0.44. That supports a large change's direction, and not its size. The other quantities are unchecked. No measured shift was compared for P. Measured with Ti alone, in other stacks: about +0.25 V for 1 nm of its oxide (Maeng et al., Applied Physics Letters 96, 082905, 2010).", "limits": "There is no silicon channel, gate metal or fixed charge, and the layer was put at the interface by hand. The potentials have no explicit long-range electrostatics. PET-MAD's energies favour large dipoles more than r²SCAN's do, so it probably exaggerates differences between layers. The slab's free faces can set its gap. The melt's height is fixed by an assumed volume for each oxide, which the added thickness mostly repeats.", "zero_of_the_shifts": "The blank only adds HfO₂ to HfO₂, which should shift nothing, yet its vacuum step lies 0.26 ± 0.05 V from that of the stack with no layer, for an unknown cause. So the zero of these shifts is unsure by about that much, and those from the blank were mostly more negative than the measured ones.", "threshold_shift_of_all_cells_V": {"mean": -0.419, "standard_error": 0.09, "cells": 112, "mean_from_the_stack_with_no_layer": -0.178}, "r2SCAN": {"vacuum_step_hafnia_less_silica_eV": -2.047, "slab_gap_eV": 3.18, "highest_filled_state_shares": {"O": 0.96, "Si": 0.01, "Hf": 0.0, "P": 0.02, "Ti": 0.01}, "lowest_empty_state_shares": {"O": 0.21, "Si": 0.0, "Hf": 0.03, "P": 0.01, "Ti": 0.75}, "threshold_shift_V": 0.585, "largest_force_left_eV_per_angstrom": 0.12, "dopants": {"P": {"effective_coordination_number": 3.96, "oxygen_bond_angstrom": 1.543, "share_of_its_oxygens_on_Si": 0.08, "share_of_its_oxygens_on_Hf": 0.62}, "Ti": {"effective_coordination_number": 4.45, "oxygen_bond_angstrom": 1.896, "share_of_its_oxygens_on_Si": 0.2, "share_of_its_oxygens_on_Hf": 0.2}}, "strongest_Bragg_peak_of_the_outermost": {"Hf": 1.0, "Si": 0.71}, "fewest_bonds_to_cut_to_part_the_films": 4, "Si_O_Si_bridges": 45, "oxygens_on_one_Si": 6, "O_O_bonds": 0}, "structure_from_the_learned_potentials": {"cell_angstrom": [10.5, 10.5, 30.0], "elements": "O Si O O O O O O O O O O O Si Si Si O O Si Si O O O O Si Si O Si Si O Si O Si O O O O Si O Si Si O O O Si O O O O O Si O O O O O O O Si O Si O Si O O Si Si Si Si O O O Hf O O Hf Hf O O O O O O O O O O O O Hf O O O Hf O Hf O O O O O O Hf O Hf O O Hf Hf Hf O O Hf O O O Hf Hf O O O O Hf O Hf Hf O Hf O Hf O Hf O O Hf Hf O O O Hf O O O Hf P O O O O O P O O O P O Ti O O P O P P O O O O Ti O O O", "tags": "011001110001000011001101111100011001001110000010100101100001111000110011111211222221112122211112112122211122112122221122112121221122211222111212111111111111111111111111111", "positions_angstrom": [[9.02, 7.674, 6.088], [9.808, 7.322, 11.41], [3.115, 7.748, 10.79], [6.569, 7.898, 8.697], [5.704, 0.952, 7.739], [4.878, 7.658, 14.026], [10.14, 5.789, 11.912], [2.476, 1.936, 9.498], [7.184, 9.766, 6.15], [5.627, 4.313, 5.522], [6.888, 3.154, 7.406], [1.352, 3.404, 11.493], [9.786, 10.264, 6.047], [10.114, 6.482, 6.426], [3.222, 9.884, 6.368], [6.782, 3.162, 5.778], [9.537, 8.107, 12.817], [2.324, 7.517, 14.027], [4.653, 4.762, 6.787], [9.652, 3.538, 6.062], [5.571, 6.071, 10.393], [0.551, 7.871, 10.525], [3.261, 10.345, 7.92], [5.73, 2.55, 9.793], [4.721, 5.083, 11.371], [1.88, 7.101, 9.946], [2.13, 10.02, 10.304], [2.311, 9.145, 14.184], [9.175, 4.836, 8.684], [6.327, 1.685, 5.287], [5.993, 0.391, 6.215], [7.285, 9.944, 10.277], [3.261, 9.314, 11.244], [0.166, 2.249, 5.921], [3.303, 5.57, 6.363], [8.77, 1.961, 15.183], [5.41, 5.811, 7.753], [2.508, 6.942, 6.78], [4.747, 9.826, 10.901], [5.404, 2.452, 11.391], [7.818, 8.699, 9.411], [2.224, 7.022, 8.372], [3.272, 8.268, 6.287], [9.987, 6.098, 8.018], [8.67, 9.215, 6.578], [1.891, 0.118, 5.746], [8.534, 7.638, 10.448], [4.352, 3.371, 7.624], [6.313, 1.257, 11.934], [10.084, 5.055, 5.615], [0.534, 0.724, 6.45], [9.81, 4.192, 10.009], [1.067, 7.062, 6.068], [3.825, 2.09, 11.7], [5.721, 3.93, 11.986], [8.748, 9.251, 8.2], [8.274, 3.358, 5.206], [9.363, 3.619, 7.645], [5.638, 2.512, 8.212], [3.659, 4.251, 10.439], [6.225, 10.205, 11.476], [3.923, 5.735, 12.636], [0.47, 4.692, 11.001], [4.597, 10.316, 5.647], [0.81, 0.624, 8.079], [6.348, 6.304, 8.953], [2.762, 2.909, 10.763], [3.669, 6.583, 14.003], [2.168, 0.381, 8.969], [7.698, 5.417, 8.948], [9.85, 7.049, 15.082], [1.578, 5.567, 10.254], [10.14, 0.385, 15.482], [1.368, 1.673, 15.209], [7.327, 8.597, 21.171], [2.054, 0.701, 24.361], [3.698, 1.88, 18.712], [0.443, 3.571, 20.981], [3.803, 7.1, 24.793], [3.803, 9.907, 24.734], [7.302, 9.909, 24.741], [7.305, 1.85, 24.792], [3.804, 4.657, 24.739], [9.03, 3.499, 19.264], [5.447, 8.904, 16.354], [3.809, 3.544, 21.159], [9.043, 4.704, 22.785], [5.117, 7.964, 19.234], [9.052, 7.425, 22.978], [9.052, 0.703, 24.364], [5.552, 9.952, 22.78], [7.022, 0.546, 20.577], [0.747, 6.189, 20.502], [7.459, 2.112, 19.448], [0.308, 9.148, 21.176], [2.054, 5.952, 24.366], [0.923, 6.382, 17.089], [7.604, 9.723, 18.472], [9.042, 9.953, 22.779], [1.121, 3.914, 16.34], [7.301, 4.66, 24.747], [5.552, 4.704, 22.784], [5.554, 0.702, 24.365], [8.369, 7.641, 17.07], [5.618, 4.504, 20.557], [3.946, 6.114, 20.631], [3.803, 1.848, 24.791], [0.304, 3.288, 23.266], [0.328, 2.357, 19.193], [2.174, 4.718, 20.723], [2.051, 4.699, 22.783], [7.456, 2.378, 17.345], [3.805, 8.538, 23.262], [2.054, 2.173, 22.974], [5.554, 7.425, 22.98], [2.051, 9.948, 22.778], [2.203, 10.001, 20.644], [9.033, 5.05, 20.494], [0.301, 9.907, 24.731], [0.304, 7.1, 24.791], [9.524, 5.936, 18.594], [1.837, 9.027, 18.997], [0.304, 8.537, 23.261], [5.5, 2.831, 19.217], [7.303, 3.293, 23.268], [8.883, 9.795, 20.663], [7.305, 7.101, 24.794], [3.804, 3.289, 23.265], [8.84, 4.282, 16.361], [2.644, 5.137, 16.982], [0.305, 1.848, 24.79], [9.052, 5.954, 24.369], [5.556, 2.175, 22.979], [7.276, 3.33, 21.106], [5.572, 9.528, 20.588], [5.554, 5.953, 24.369], [9.054, 2.177, 22.977], [0.302, 4.658, 24.736], [5.096, 5.464, 18.627], [0.835, 7.372, 18.925], [1.937, 1.412, 20.039], [2.053, 7.422, 22.976], [9.92, 2.079, 17.237], [7.303, 8.542, 23.265], [4.346, 6.672, 19.211], [2.989, 6.716, 18.422], [9.746, 9.787, 17.101], [3.168, 9.664, 15.511], [7.545, 7.425, 14.316], [7.244, 5.748, 20.46], [8.968, 7.995, 14.271], [9.539, 8.46, 19.118], [9.483, 1.036, 19.807], [2.923, 9.67, 12.778], [1.882, 2.558, 16.316], [3.757, 8.828, 21.243], [9.534, 6.024, 16.796], [6.587, 9.325, 12.751], [3.563, 5.704, 15.357], [8.704, 8.91, 17.845], [8.776, 9.469, 14.717], [8.689, 2.732, 16.521], [4.6, 10.143, 16.01], [4.359, 0.627, 17.158], [3.344, 3.087, 16.468], [2.338, 3.958, 18.852], [4.214, 0.372, 19.853], [6.176, 8.774, 14.428], [5.357, 0.133, 14.762], [0.842, 9.707, 14.456], [1.766, 1.728, 17.649]]}, "structure_after_r2SCAN": {"cell_angstrom": [10.5, 10.5, 30.0], "elements": "O Si O O O O O O O O O O O Si Si Si O O Si Si O O O O Si Si O Si Si O Si O Si O O O O Si O Si Si O O O Si O O O O O Si O O O O O O O Si O Si O Si O O Si Si Si Si O O O Hf O O Hf Hf O O O O O O O O O O O O Hf O O O Hf O Hf O O O O O O Hf O Hf O O Hf Hf Hf O O Hf O O O Hf Hf O O O O Hf O Hf Hf O Hf O Hf O Hf O O Hf Hf O O O Hf O O O Hf P O O O O O P O O O P O Ti O O P O P P O O O O Ti O O O", "tags": "011001110001000011001101111100011001001110000010100101100001111000110011111211222221112122211112112122211122112122221122112121221122211222111212111111111111111111111111111", "positions_angstrom": [[9.02, 7.674, 6.088], [9.854, 7.301, 11.36], [3.168, 7.714, 10.762], [6.569, 7.898, 8.697], [5.704, 0.952, 7.739], [5.121, 7.501, 13.882], [10.172, 5.774, 11.882], [2.478, 1.927, 9.495], [7.184, 9.766, 6.15], [5.627, 4.313, 5.522], [6.888, 3.154, 7.406], [1.383, 3.387, 11.494], [9.786, 10.264, 6.047], [10.114, 6.482, 6.426], [3.222, 9.884, 6.368], [6.782, 3.162, 5.778], [9.702, 8.093, 12.774], [2.555, 7.424, 14.054], [4.653, 4.762, 6.787], [9.652, 3.538, 6.062], [5.593, 6.048, 10.39], [0.59, 7.854, 10.478], [3.261, 10.345, 7.92], [5.752, 2.504, 9.792], [4.766, 5.019, 11.331], [1.919, 7.076, 9.938], [2.2, 10.013, 10.309], [2.541, 9.044, 14.147], [9.175, 4.836, 8.684], [6.327, 1.685, 5.287], [5.993, 0.391, 6.215], [7.356, 9.972, 10.242], [3.359, 9.277, 11.188], [0.166, 2.249, 5.921], [3.303, 5.57, 6.363], [9.051, 1.822, 15.003], [5.41, 5.811, 7.753], [2.508, 6.942, 6.78], [4.846, 9.775, 10.842], [5.432, 2.402, 11.388], [7.832, 8.691, 9.402], [2.224, 7.022, 8.372], [3.272, 8.268, 6.287], [9.987, 6.098, 8.018], [8.67, 9.215, 6.578], [1.891, 0.118, 5.746], [8.56, 7.635, 10.439], [4.352, 3.371, 7.624], [6.334, 1.21, 11.954], [10.084, 5.055, 5.615], [0.534, 0.724, 6.45], [9.838, 4.189, 9.994], [1.067, 7.062, 6.068], [3.849, 2.06, 11.697], [5.766, 3.881, 11.962], [8.748, 9.251, 8.2], [8.274, 3.358, 5.206], [9.363, 3.619, 7.645], [5.638, 2.512, 8.212], [3.699, 4.201, 10.401], [6.304, 10.172, 11.451], [3.938, 5.633, 12.584], [0.503, 4.671, 10.987], [4.597, 10.316, 5.647], [0.81, 0.624, 8.079], [6.348, 6.304, 8.953], [2.786, 2.884, 10.761], [3.874, 6.481, 13.955], [2.168, 0.381, 8.969], [7.698, 5.417, 8.948], [10.122, 6.895, 14.969], [1.625, 5.542, 10.256], [10.373, 0.226, 15.366], [1.615, 1.534, 15.03], [7.861, 8.203, 20.98], [2.602, 0.243, 24.177], [4.138, 1.59, 18.687], [0.984, 3.149, 20.804], [4.35, 6.642, 24.608], [4.35, 9.449, 24.549], [7.849, 9.451, 24.557], [7.852, 1.392, 24.607], [4.351, 4.199, 24.554], [9.539, 3.14, 19.09], [5.662, 8.69, 16.23], [4.3, 3.096, 20.967], [9.591, 4.246, 22.601], [5.606, 7.544, 19.065], [9.6, 6.967, 22.793], [9.6, 0.245, 24.179], [6.099, 9.494, 22.596], [7.559, 0.174, 20.488], [1.176, 5.76, 20.371], [7.976, 1.715, 19.284], [0.853, 8.613, 20.95], [2.601, 5.494, 24.181], [1.303, 6.178, 17.035], [7.96, 9.475, 18.307], [9.59, 9.495, 22.595], [1.418, 3.67, 16.391], [7.849, 4.202, 24.562], [6.1, 4.246, 22.6], [6.102, 0.244, 24.181], [8.712, 7.384, 16.975], [6.137, 4.091, 20.4], [4.51, 5.701, 20.558], [4.351, 1.39, 24.607], [0.852, 2.83, 23.081], [0.803, 1.997, 18.994], [2.676, 4.358, 20.556], [2.598, 4.241, 22.599], [7.822, 2.166, 17.216], [4.353, 8.079, 23.078], [2.602, 1.715, 22.79], [6.101, 6.967, 22.796], [2.598, 9.49, 22.594], [2.777, 9.615, 20.463], [9.525, 4.661, 20.351], [0.849, 9.449, 24.547], [0.852, 6.642, 24.607], [9.888, 5.663, 18.496], [2.37, 8.689, 18.813], [0.852, 8.079, 23.077], [6.017, 2.426, 19.118], [7.851, 2.835, 23.084], [9.39, 9.45, 20.533], [7.852, 6.643, 24.61], [4.352, 2.831, 23.081], [9.22, 4.071, 16.255], [3.011, 4.867, 16.881], [0.853, 1.39, 24.606], [9.6, 5.496, 24.184], [6.103, 1.717, 22.795], [7.834, 2.925, 20.939], [6.107, 9.141, 20.388], [6.102, 5.495, 24.185], [9.601, 1.719, 22.793], [0.85, 4.2, 24.552], [5.542, 5.06, 18.486], [1.232, 7.12, 18.907], [2.396, 1.009, 19.852], [2.601, 6.964, 22.792], [10.245, 1.773, 17.046], [7.85, 8.084, 23.081], [4.825, 6.261, 19.116], [3.397, 6.291, 18.453], [10.118, 9.55, 16.97], [3.406, 9.594, 15.456], [7.782, 7.236, 14.223], [7.732, 5.353, 20.349], [9.189, 7.845, 14.225], [9.949, 8.213, 18.938], [9.984, 0.66, 19.625], [3.124, 9.589, 12.749], [2.217, 2.337, 16.148], [4.308, 8.404, 21.06], [9.926, 5.801, 16.707], [6.752, 9.234, 12.662], [3.856, 5.59, 15.302], [9.078, 8.671, 17.691], [8.937, 9.301, 14.73], [9.029, 2.533, 16.369], [4.877, 9.971, 15.915], [4.74, 0.442, 17.088], [3.65, 2.914, 16.135], [2.891, 3.55, 18.724], [4.704, 0.024, 19.782], [6.432, 8.6, 14.325], [5.633, -0.026, 14.686], [1.049, 9.547, 14.372], [2.2, 1.441, 17.446]]}, "notes_on_the_results": {"note": "This is one small cell. Its step scatters from cell to cell by 0.6 to 1.2 V, depending on the layer, so only the mean of many is a prediction. A state's shares are as the DFT code divides it among the atoms, and another division would give other shares. In 32 of the 112 cells in the mean, cutting 3 bonds or fewer would part the two films. The other 80 have a mean shift of −0.44 ± 0.11 V."}, "run_times": ["melt and quench of 2 cells with the learned potential PET-MAD, 64 runs (171 atoms): 2,286 to 6,537 s each on 4 vCPUs (AMD EPYC, Intel Xeon).", "r²SCAN relaxation, 127 runs (171 atoms): 95 to 1,172 s each on 16 vCPUs (AMD EPYC, Intel Xeon).", "HSE06 single point, 3 runs (171 atoms): 509 to 821 s each on 16 vCPUs (AMD EPYC, Intel Xeon)."]}